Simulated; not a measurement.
{"material": "amorphous SiO₂/largely crystalline HfO₂ with an oxide layer of 75% Nb and 25% Mg", "family": "dipole layers between amorphous silica and largely crystalline hafnia", "design": {"dopant": "Mg", "codopant": "Nb", "share": 75}, "added_cations_1e14_per_cm2": {"Mg": 1.81, "Nb": 5.44}, "method": "Learned potentials made this structure. NEP89 quenched the two films, and PET-MAD relaxed them, and then, with every mass set to 25 u, melted the middle of the stack at 5000 K, held it at 3200 K for 4.5 ps, cooled it to 1400 K in 9 ps and then to 100 K, and relaxed it. r²SCAN at 500 eV (PAW, Γ point, dipole correction) then relaxed it for up to 12 steps, towards 0.12 eV/Å. Atoms tagged 0 stayed where the potentials put them, and those tagged 2 moved as one body. The undoped stacks' and crystalline oxides' values were calculated beforehand in the DFT code, with the same PAW files. A threshold shift is the vacuum step of a blank, which is the same stack with a layer of HfO₂, less this stack's.", "check_against_measurements": "This method missed its check: for six elements, differences between mean shifts were 0.32 V off, where 0.25 was allowed and predicting no change gives 0.44. That supports a large change's direction, and not its size. The other quantities are unchecked. No measured shift was compared for Nb.", "limits": "There is no silicon channel, gate metal or fixed charge, and the layer was put at the interface by hand. The potentials have no explicit long-range electrostatics. PET-MAD's energies favour large dipoles more than r²SCAN's do, so it probably exaggerates differences between layers. The slab's free faces can set its gap. The melt's height is fixed by an assumed volume for each oxide, which the added thickness mostly repeats.", "note": "This is one small glass. Its step scatters from glass to glass by 0.6 to 1.2 V, depending on the layer, so only the mean of many is a prediction. A state's shares are as the DFT code divides it among the atoms, and another division would give other shares.", "zero_of_the_shifts": "The blank only adds HfO₂ to HfO₂, which should shift nothing, yet its vacuum step lies 0.26 ± 0.05 V from that of the stack with no layer, for an unknown cause. So the zero of these shifts is unsure by about that much, and those from the blank were mostly more negative than the measured ones. This layer's mean shift is negative from the blank and positive from the stack with no layer, so the calculation doesn't show which way it moves a threshold.", "threshold_shift_of_all_cells_V": {"mean": -0.23, "standard_error": 0.07, "cells": 128, "mean_from_the_stack_with_no_layer": 0.035}, "r2SCAN": {"vacuum_step_hafnia_less_silica_eV": -1.361, "slab_gap_eV": 3.265, "highest_filled_state_shares": {"O": 0.95, "Si": 0.0, "Hf": 0.04, "Nb": 0.0, "Mg": 0.0}, "lowest_empty_state_shares": {"O": 0.3, "Si": 0.0, "Hf": 0.01, "Nb": 0.68, "Mg": 0.0}, "threshold_shift_V": 0.814, "largest_force_left_eV_per_angstrom": 0.085, "dopants": {"Mg": {"effective_coordination_number": 3.67, "oxygen_bond_angstrom": 1.933, "share_of_its_oxygens_on_Si": 0.38, "share_of_its_oxygens_on_Hf": 0.5}, "Nb": {"effective_coordination_number": 4.49, "oxygen_bond_angstrom": 1.91, "share_of_its_oxygens_on_Si": 0.25, "share_of_its_oxygens_on_Hf": 0.58}}, "Si_O_Si_bridges": 44, "oxygens_on_one_Si": 8, "O_O_bonds": 0}, "structure_from_the_learned_potentials": {"cell_angstrom": [10.5, 10.5, 29.0], "elements": "O O Si Si O O O O O Si O O O Si Si Si O O Si O Si O O Si O Si O Si O O O O O O O Si Si O Si O Si Si Si O O O Si Si O Si O O O O Si O O Si O O O O O O Si O O O O O Si O Hf O O O O Hf Hf Hf O O O O O Hf O Hf O Hf O O O O Hf Hf O O Hf O O O Hf Hf Hf O O O O Hf O O Hf O O Hf Hf O O O O O O O O Hf O Hf O O O O Hf O O O Hf Hf O Hf O O Hf O O O O Nb Nb O Nb Mg O Mg Nb O O O O O O O O O O O Nb O Nb", "tags": "0101110001010011111010110011101101100000001000010100000110111011010100112212122211112121211122221212111212221122211211221221111211121221222112121111111111111111111111111", "positions_angstrom": [[4.548, 9.423, 6.118], [9.736, 3.64, 9.18], [1.286, 8.733, 8.728], [9.324, 4.555, 10.469], [9.522, 4.671, 17.249], [3.913, 0.282, 10.171], [8.358, 1.677, 8.289], [8.595, 7.397, 7.582], [8.01, 4.345, 7.394], [3.82, 6.522, 9.99], [7.079, 8.586, 5.629], [2.954, 9.861, 12.336], [4.397, 6.359, 8.506], [4.321, 5.8, 7.009], [6.66, 9.266, 12.901], [4.032, 9.484, 11.152], [8.813, 8.626, 9.879], [5.208, 3.696, 12.667], [0.214, 7.663, 13.156], [0.946, 1.65, 8.271], [9.333, 7.329, 9.033], [2.76, 8.645, 8.04], [6.015, 1.457, 9.545], [4.182, 4.181, 11.562], [8.089, 6.135, 5.403], [7.242, 4.876, 6.049], [7.864, 9.999, 12.068], [4.407, 1.713, 9.568], [3.283, 2.053, 13.615], [6.336, 0.711, 5.147], [0.809, 2.614, 17.984], [2.329, 5.906, 10.136], [6.229, 2.314, 7.186], [7.777, 6.844, 15.94], [8.808, 0.292, 14.708], [0.662, 1.818, 6.66], [0.393, 9.435, 6.053], [3.767, 2.085, 8.121], [6.037, 2.273, 5.588], [2.039, 2.406, 6.084], [8.977, 3.139, 7.858], [6.831, 1.205, 8.187], [0.677, 0.867, 9.747], [0.237, 0.528, 5.754], [6.647, 10.227, 7.566], [4.456, 2.57, 5.448], [3.451, 2.866, 6.703], [9.144, 9.611, 11.13], [1.895, 8.942, 5.611], [1.596, 5.441, 11.52], [9.952, 2.892, 6.575], [6.951, 3.549, 5.077], [3.434, 4.455, 6.985], [9.718, 8.455, 5.46], [8.378, 7.651, 5.995], [4.04, 2.97, 10.494], [0.226, 4.675, 11.293], [3.227, 8.516, 6.466], [1.447, 1.686, 10.945], [8.181, 3.965, 11.362], [3.727, 8.07, 10.452], [3.613, 6.975, 6.139], [2.705, 4.459, 12.208], [4.748, 5.579, 10.938], [6.135, 9.835, 6.068], [8.928, 6.026, 9.863], [0.512, 7.299, 8.904], [10.163, 8.781, 12.096], [0.296, 9.447, 7.666], [5.799, 5.492, 6.443], [7.983, 6.711, 14.288], [1.377, 9.863, 9.863], [1.589, 0.237, 22.393], [5.424, 8.991, 21.914], [6.279, 2.097, 18.494], [0.22, 0.24, 23.866], [1.382, 7.218, 20.343], [9.426, 1.986, 23.494], [1.588, 7.237, 22.392], [9.426, 8.985, 23.496], [9.381, 8.741, 16.584], [7.186, 5.321, 14.202], [9.708, 7.015, 19.069], [5.348, 7.544, 15.996], [5.469, 7.24, 23.872], [8.288, 7.678, 17.842], [8.281, 0.236, 23.922], [5.482, 5.537, 19.624], [2.701, 1.987, 22.11], [0.369, 5.422, 19.754], [4.197, 3.875, 19.658], [7.048, 5.759, 18.165], [0.221, 7.239, 23.867], [8.28, 3.737, 23.92], [4.173, 8.985, 23.497], [6.837, 7.237, 22.398], [6.67, 7.258, 20.31], [0.173, 5.492, 21.909], [0.099, 2.195, 19.828], [7.949, 1.987, 22.11], [0.755, 0.67, 13.721], [6.853, 0.39, 16.518], [7.858, 3.618, 18.515], [1.588, 3.737, 22.393], [5.406, 8.846, 19.84], [8.28, 7.236, 23.923], [5.469, 0.238, 23.871], [7.95, 5.488, 22.109], [4.742, 4.828, 15.003], [4.846, 1.885, 19.809], [7.951, 8.986, 22.11], [5.469, 3.738, 23.872], [4.173, 5.486, 23.498], [8.901, 9.431, 19.046], [1.39, 3.702, 20.366], [4.174, 1.985, 23.499], [2.5, 0.111, 18.018], [4.656, 5.184, 17.562], [0.174, 8.991, 21.91], [5.423, 5.491, 21.915], [4.264, 7.249, 19.44], [0.22, 3.738, 23.865], [3.028, 3.738, 23.92], [4.04, 10.348, 19.545], [8.713, 1.971, 17.189], [7.612, 0.446, 18.492], [6.755, 3.974, 20.212], [6.838, 0.236, 22.399], [3.166, 1.936, 18.616], [8.714, 1.706, 19.571], [9.434, 4.043, 19.722], [3.029, 0.236, 23.921], [10.496, 9.872, 15.404], [0.173, 1.992, 21.908], [2.702, 8.987, 22.106], [1.044, 0.295, 19.971], [9.425, 5.486, 23.495], [6.837, 3.737, 22.398], [5.422, 1.992, 21.914], [3.032, 3.82, 17.802], [3.982, 9.961, 16.73], [3.028, 7.236, 23.92], [0.196, 8.848, 19.748], [2.701, 5.487, 22.108], [5.475, 9.266, 11.812], [9.509, 6.722, 13.76], [6.462, 2.337, 14.335], [4.649, 3.011, 14.62], [5.584, 9.352, 16.098], [1.846, 5.398, 18.374], [0.04, 3.425, 16.426], [2.56, 7.152, 18.662], [9.724, 0.488, 10.436], [7.115, 3.926, 12.859], [6.146, 5.464, 16.227], [4.058, 2.655, 16.292], [7.212, 7.832, 13.401], [6.517, 8.93, 18.016], [9.399, 2.926, 14.904], [1.7, 4.05, 16.015], [0.865, 8.446, 14.391], [1.622, 8.804, 18.32], [6.962, 3.832, 16.495], [1.199, 0.387, 16.542], [1.32, 6.735, 12.446], [5.966, 9.872, 14.262], [2.084, 1.013, 12.627], [6.518, 0.164, 20.234], [7.965, 1.739, 15.413]]}, "structure_after_r2SCAN": {"cell_angstrom": [10.5, 10.5, 29.0], "elements": "O O Si Si O O O O O Si O O O Si Si Si O O Si O Si O O Si O Si O Si O O O O O O O Si Si O Si O Si Si Si O O O Si Si O Si O O O O Si O O Si O O O O O O Si O O O O O Si O Hf O O O O Hf Hf Hf O O O O O Hf O Hf O Hf O O O O Hf Hf O O Hf O O O Hf Hf Hf O O O O Hf O O Hf O O Hf Hf O O O O O O O O Hf O Hf O O O O Hf O O O Hf Hf O Hf O O Hf O O O O Nb Nb O Nb Mg O Mg Nb O O O O O O O O O O O Nb O Nb", "tags": "0101110001010011111010110011101101100000001000010100000110111011010100112212122211112121211122221212111212221122211211221221111211121221222112121111111111111111111111111", "positions_angstrom": [[4.548, 9.423, 6.118], [9.751, 3.673, 9.162], [1.286, 8.733, 8.728], [9.362, 4.598, 10.452], [9.892, 4.856, 17.16], [3.955, 0.33, 10.203], [8.358, 1.677, 8.289], [8.595, 7.397, 7.582], [8.01, 4.345, 7.394], [3.864, 6.575, 9.988], [7.079, 8.586, 5.629], [3.094, 9.9, 12.374], [4.397, 6.359, 8.506], [4.321, 5.8, 7.009], [6.805, 9.415, 12.848], [4.137, 9.52, 11.166], [8.885, 8.677, 9.88], [5.285, 3.85, 12.677], [0.403, 7.818, 13.116], [0.946, 1.65, 8.271], [9.338, 7.356, 9.033], [2.76, 8.645, 8.04], [6.035, 1.485, 9.545], [4.234, 4.248, 11.563], [8.089, 6.135, 5.403], [7.242, 4.876, 6.049], [7.97, 10.152, 11.99], [4.433, 1.755, 9.569], [3.542, 2.13, 13.595], [6.336, 0.711, 5.147], [1.249, 2.875, 17.906], [2.374, 5.968, 10.113], [6.229, 2.314, 7.186], [8.107, 7.067, 15.905], [9.093, 0.517, 14.588], [0.662, 1.818, 6.66], [0.393, 9.435, 6.053], [3.767, 2.085, 8.121], [6.037, 2.273, 5.588], [2.039, 2.406, 6.084], [8.977, 3.139, 7.858], [6.831, 1.205, 8.187], [0.766, 0.896, 9.748], [0.237, 0.528, 5.754], [6.647, 10.227, 7.566], [4.456, 2.57, 5.448], [3.451, 2.866, 6.703], [9.248, 9.699, 11.096], [1.895, 8.942, 5.611], [1.649, 5.516, 11.498], [9.952, 2.892, 6.575], [6.951, 3.549, 5.077], [3.434, 4.455, 6.985], [9.718, 8.455, 5.46], [8.378, 7.651, 5.995], [4.112, 3.008, 10.522], [0.266, 4.784, 11.262], [3.227, 8.516, 6.466], [1.592, 1.726, 10.889], [8.249, 3.986, 11.366], [3.816, 8.124, 10.441], [3.613, 6.975, 6.139], [2.74, 4.503, 12.183], [4.792, 5.641, 10.933], [6.135, 9.835, 6.068], [8.912, 6.06, 9.861], [0.512, 7.299, 8.904], [10.291, 8.915, 12.073], [0.296, 9.447, 7.666], [5.799, 5.492, 6.443], [8.216, 6.92, 14.258], [1.42, 9.869, 9.853], [2.04, 0.561, 22.302], [5.875, 9.315, 21.822], [6.682, 2.369, 18.402], [0.671, 0.565, 23.774], [1.806, 7.541, 20.249], [9.877, 2.311, 23.402], [2.039, 7.561, 22.3], [9.877, 9.309, 23.404], [9.624, 9.069, 16.553], [7.369, 5.56, 14.174], [10.127, 7.315, 18.956], [5.68, 7.8, 15.988], [5.92, 7.564, 23.781], [8.606, 7.938, 17.827], [8.732, 0.561, 23.83], [5.884, 5.828, 19.565], [3.152, 2.311, 22.018], [0.779, 5.752, 19.672], [4.629, 4.156, 19.608], [7.404, 6.041, 18.105], [0.672, 7.564, 23.775], [8.731, 4.061, 23.829], [4.624, 9.31, 23.406], [7.288, 7.561, 22.307], [7.124, 7.582, 20.207], [0.624, 5.817, 21.817], [0.512, 2.522, 19.748], [8.4, 2.311, 22.018], [1.01, 0.838, 13.649], [7.188, 0.639, 16.428], [8.274, 3.869, 18.439], [2.039, 4.061, 22.301], [5.8, 9.152, 19.765], [8.731, 7.56, 23.831], [5.92, 0.563, 23.779], [8.4, 5.812, 22.018], [5.04, 4.959, 15.015], [5.278, 2.156, 19.741], [8.402, 9.31, 22.018], [5.92, 4.063, 23.781], [4.624, 5.81, 23.407], [9.271, 9.707, 19.024], [1.836, 4.03, 20.254], [4.624, 2.31, 23.408], [2.835, 0.464, 17.923], [4.995, 5.454, 17.526], [0.625, 9.315, 21.818], [5.874, 5.816, 21.823], [4.672, 7.537, 19.399], [0.671, 4.062, 23.773], [3.479, 4.062, 23.829], [4.452, 10.63, 19.427], [9.102, 2.18, 17.055], [8.023, 0.715, 18.381], [7.189, 4.27, 20.135], [7.289, 0.56, 22.307], [3.531, 2.226, 18.669], [9.129, 2.024, 19.427], [9.867, 4.345, 19.642], [3.48, 0.561, 23.829], [10.777, 10.104, 15.328], [0.624, 2.316, 21.816], [3.153, 9.311, 22.014], [1.441, 0.602, 19.869], [9.876, 5.811, 23.403], [7.288, 4.061, 22.307], [5.873, 2.316, 21.823], [3.348, 4.079, 17.825], [4.301, 10.25, 16.646], [3.478, 7.561, 23.828], [0.601, 9.156, 19.656], [3.152, 5.811, 22.016], [5.597, 9.31, 11.787], [9.717, 6.859, 13.701], [6.714, 2.582, 14.315], [4.866, 3.157, 14.627], [5.898, 9.61, 16.052], [2.227, 5.731, 18.275], [0.403, 3.624, 16.312], [2.986, 7.476, 18.542], [9.808, 0.573, 10.41], [7.194, 4.137, 12.862], [6.453, 5.691, 16.198], [4.247, 2.826, 16.298], [7.428, 8.029, 13.382], [6.875, 9.224, 17.947], [9.717, 3.165, 14.796], [2.018, 4.325, 15.926], [1.065, 8.602, 14.346], [2.027, 9.127, 18.228], [7.324, 4.09, 16.464], [1.484, 0.65, 16.454], [1.467, 6.849, 12.394], [6.171, 10.097, 14.192], [2.342, 1.129, 12.558], [6.938, 0.476, 20.15], [8.293, 1.984, 15.299]]}, "run_times": ["melt and quench of 2 cells with the learned potential PET-MAD, 64 runs (169 atoms): 3,470 to 7,090 s each on 4 vCPUs (AMD EPYC, Intel Xeon).", "r²SCAN relaxation, 128 runs (169 atoms): 114 to 1,054 s each on 16 vCPUs (AMD EPYC, Intel Xeon).", "HSE06 single point, 4 runs (169 atoms): 475 to 845 s each on 16 vCPUs (AMD EPYC, Intel Xeon)."]}